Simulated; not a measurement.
{"material": "amorphous Hf₈₉Al₁₁ oxide", "family": "amorphous high-κ oxides", "design": {"base": "Hf", "second": "Al", "second_percent": 11, "third": null, "third_percent": 0, "fourth": null, "fourth_percent": 0, "nitrogen": 0}, "nominal_atomic_percent": {"Al": 3.74, "Hf": 30.22, "O": 66.04}, "method": "One cell of this glass, which learned potentials quenched from the melt and DFT then relaxed. One cell's values scatter about the glass's. Springs kept the hot anions from pairing. So fast a quench leaves more disorder than a real glass has, and the composition may really crystallise or unmix. VASP then calculated the cells in r²SCAN+rVV10 at one k-point, without spin. A cell counts as relaxed if no force is over 0.15 eV/Å. A learned potential proposes how the ions follow a strain or a field, and directions in which it slides are pinned. That can leave one cell's modulus a fifth too high. The moduli are Voigt's averages, an upper bound. Neighbours are counted within 1.32 times the cation's usual distance to its three nearest anions, and their means are over the cations. The mean bond length averages each kind of bond's median. The formation energy is from the elements' crystals and molecules, whose runs had their own cutoff and k-meshes, with no correction. The electrons' responses are plain r²SCAN's. The spectrum is of independent electrons on a finer mesh, with the empty bands raised by HSE06's shift. Tauc's line is fitted where α is 30,000 to 200,000 per cm, and no gap is given where it ends well below the cells' lowest transitions. The index is at 633 nm, from ε∞ in a finite field, with that spectrum's dispersion.", "check_against_measurements": {"summary": "Against measurements on dense films and bulk glasses of oxides and oxynitrides, this method's mean error, and its root-mean-square error in a change, were: density 1% low and 5% (45 cases); Young's modulus 18% low and 21% (29 cases); index 1% high and 3% (34 cases); dielectric constant κ 3% low and 37% (76 cases); Tauc gap 13% low and 23% (31 cases, and 1 with no value). Over amorphous materials of all sorts, they were 1% high and 2% for 50 bond lengths, and 1% high and 13% for 53 coordination numbers. No formation energy or thermal conductivity was compared.", "properties": {"density": {"bar": "met", "least_change_taken_as_resolved": "12%"}, "Young's modulus": {"bar": "missed, with an error in a change of 21% (23% among films), against a bar of 11% and 64% for predicting no change", "least_change_taken_as_resolved": "26%"}, "refractive index": {"bar": "missed, with an error in a change of 4.1% among films, against a bar of 3.5% and 19% for predicting no change", "least_change_taken_as_resolved": "7%"}, "dielectric constant κ": {"bar": "missed, with an error in a change of 37% (45% among films), against a bar of 15% and 90% for predicting no change", "least_change_taken_as_resolved": "57%"}, "Tauc gap": {"bar": "missed, with an error in a change of 23%, against a bar of 9% and 39% for predicting no change", "least_change_taken_as_resolved": "26%"}, "mean bond length": {"bar": "missed, with an error in a change of 2.7% among films, against a bar of 2% and 22% for predicting no change", "least_change_taken_as_resolved": "4%"}, "mean coordination number": {"bar": "missed, with an error in a change of 13% (15% among films), against a bar of 10% and 69% for predicting no change", "least_change_taken_as_resolved": "17%"}}}, "atoms_in_the_cell": {"Al": 2, "Hf": 31, "O": 65}, "density_g_per_cm3": 8.808, "youngs_modulus_gpa": 132.194, "mean_coordination": 6.03, "mean_bond_length_angstrom": 2.075, "formation_energy_ev_per_atom": -3.682, "bulk_modulus_gpa": 109.068, "shear_modulus_gpa": 50.923, "failures": [], "structure_from_the_learned_potential": {"cubic_cell_side_angstrom": 10.809, "positions_angstrom": {"Al": [[5.688, 8.29, 7.436], [5.999, 3.076, 2.75]], "Hf": [[9.323, 9.218, 7.999], [3.891, 6.097, 9.596], [7.458, 8.351, 2.686], [1.854, 10.501, 5.851], [3.51, 7.301, 1.529], [6.677, 8.757, 10.092], [4.111, 0.006, 9.246], [0.657, 3.354, 6.287], [3.701, 5.443, 6.533], [8.995, 3.14, 0.842], [9.6, 0.178, 10.509], [4.353, 2.247, 7.128], [2.22, 0.385, 1.193], [8.121, 1.547, 7.289], [6.338, 5.563, 0.693], [0.926, 3.549, 9.982], [5.949, 0.294, 4.964], [9.306, 10.44, 4.448], [1.003, 7.181, 7.152], [3.995, 3.128, 0.268], [0.524, 5.165, 3.015], [9.318, 6.557, 10.401], [0.486, 8.492, 2.663], [1.016, 8.736, 10.307], [8.682, 2.744, 4.289], [6.504, 5.34, 4.564], [6.215, 0.725, 1.041], [2.877, 2.453, 4.026], [6.856, 4.938, 8.145], [9.367, 6.271, 5.342], [4.019, 8.081, 4.664]], "O": [[9.763, 1.286, 3.533], [4.114, 3.149, 2.628], [5.375, 8.937, 5.845], [4.307, 2.131, 9.182], [8.169, 1.166, 0.735], [9.636, 4.554, 4.164], [2.49, 10.163, 10.149], [2.518, 6.117, 8.046], [3.296, 0.442, 7.4], [7.72, 3.2, 8.296], [1.383, 1.606, 5.537], [0.024, 10.103, 9.142], [0.474, 9.695, 4.385], [2.356, 9.05, 1.834], [1.471, 9.075, 7.152], [7.742, 7.068, 1.081], [5.995, 1.139, 3.058], [7.707, 5.47, 6.282], [0.197, 5.425, 6.345], [4.324, 1.594, 5.14], [2.565, 7.029, 5.658], [5.144, 6.57, 7.724], [4.936, 7.874, 2.883], [2.818, 4.366, 9.882], [10.562, 6.919, 3.777], [10.499, 5.062, 9.869], [7.784, 1.109, 5.216], [10.708, 7.562, 8.945], [1.998, 6.599, 2.621], [4.752, 6.069, 4.942], [0.313, 10.222, 0.955], [10.677, 4.065, 1.524], [9.487, 10.54, 6.475], [5.275, 4.124, 7.014], [7.753, 6.855, 4.083], [5.319, 7.312, 10.809], [7.935, 3.09, 2.476], [7.284, 8.789, 7.97], [6.075, 1.08, 6.971], [2.097, 2.325, 0.48], [2.908, 3.618, 6.266], [6.62, 3.367, 4.533], [10.322, 2.075, 10.459], [8.129, 4.734, 0.14], [2.179, 0.975, 3.025], [8.727, 8.95, 10.177], [9.304, 9.105, 2.77], [2.613, 7.4, 10.469], [5.956, 2.855, 0.882], [7.685, 6.522, 9.186], [9.543, 2.714, 6.232], [5.523, 4.76, 9.739], [6.61, 9.535, 1.291], [3.248, 9.854, 4.651], [0.944, 2.969, 8.142], [4.791, 8.949, 8.777], [4.169, 0.828, 0.659], [6.081, 10.71, 9.958], [6.19, 4.994, 2.6], [9.839, 7.817, 6.501], [1.478, 3.934, 4.172], [10.754, 7.538, 0.859], [7.287, 9.717, 4.191], [8.564, 0.359, 8.769], [4.122, 5.386, 0.918]]}}, "structure_relaxed_by_dft": {"cubic_cell_side_angstrom": 10.77, "positions_angstrom": {"Al": [[5.684, 8.249, 7.402], [5.989, 3.06, 2.739]], "Hf": [[9.314, 9.194, 7.966], [3.874, 6.094, 9.548], [7.382, 8.304, 2.697], [1.852, 10.483, 5.841], [3.519, 7.282, 1.524], [6.665, 8.7, 10.057], [4.106, 0.002, 9.205], [0.639, 3.353, 6.257], [3.677, 5.439, 6.495], [8.957, 3.135, 0.799], [9.566, 0.167, 10.493], [4.342, 2.261, 7.105], [2.217, 0.391, 1.188], [8.097, 1.513, 7.255], [6.305, 5.525, 0.706], [0.921, 3.541, 9.938], [5.899, 0.289, 4.95], [9.257, 10.383, 4.427], [0.991, 7.16, 7.117], [3.979, 3.141, 0.276], [0.523, 5.155, 2.996], [9.276, 6.551, 10.376], [0.482, 8.47, 2.667], [1.016, 8.696, 10.267], [8.652, 2.714, 4.263], [6.462, 5.296, 4.586], [6.193, 0.719, 1.018], [2.86, 2.454, 4.01], [6.839, 4.916, 8.139], [9.323, 6.243, 5.32], [3.982, 8.053, 4.616]], "O": [[9.729, 1.258, 3.493], [4.104, 3.119, 2.596], [5.35, 8.86, 5.81], [4.293, 2.125, 9.144], [8.141, 1.172, 0.736], [9.634, 4.519, 4.163], [2.495, 10.11, 10.118], [2.505, 6.121, 8.014], [3.287, 0.437, 7.359], [7.689, 3.169, 8.274], [1.373, 1.613, 5.504], [0.035, 10.074, 9.124], [0.479, 9.657, 4.376], [2.378, 9.023, 1.864], [1.424, 9.066, 7.146], [7.71, 7.039, 1.09], [5.986, 1.129, 3.039], [7.682, 5.446, 6.288], [0.19, 5.41, 6.333], [4.314, 1.621, 5.119], [2.533, 7.023, 5.634], [5.125, 6.534, 7.687], [4.982, 7.866, 2.863], [2.8, 4.364, 9.836], [10.516, 6.893, 3.762], [10.431, 5.034, 9.8], [7.758, 1.081, 5.185], [10.656, 7.534, 8.909], [2.025, 6.579, 2.648], [4.704, 6.053, 4.891], [0.323, 10.163, 0.964], [10.641, 4.063, 1.49], [9.474, 10.532, 6.455], [5.277, 4.124, 6.958], [7.71, 6.801, 4.076], [5.286, 7.281, 0.03], [7.923, 3.112, 2.453], [7.272, 8.783, 7.922], [6.048, 1.059, 6.942], [2.084, 2.327, 0.479], [2.894, 3.608, 6.266], [6.602, 3.323, 4.523], [10.295, 2.052, 10.417], [8.085, 4.731, 0.105], [2.159, 0.971, 3.019], [8.712, 8.897, 10.149], [9.252, 9.055, 2.763], [2.602, 7.37, 10.454], [5.953, 2.869, 0.866], [7.594, 6.553, 9.183], [9.493, 2.701, 6.211], [5.486, 4.741, 9.706], [6.599, 9.504, 1.27], [3.288, 9.867, 4.658], [0.947, 2.932, 8.105], [4.772, 8.882, 8.751], [4.157, 0.824, 0.647], [6.069, 10.668, 9.901], [6.159, 4.971, 2.619], [9.796, 7.805, 6.451], [1.494, 3.955, 4.17], [10.718, 7.487, 0.864], [7.24, 9.667, 4.189], [8.543, 0.344, 8.75], [4.1, 5.348, 0.926]]}}, "run_times": ["melt and quench on the learned potential PET-MAD-S 1.6, 6 runs (98 to 103 atoms): 3,979 to 9,677 s each on 4 vCPUs (AMD EPYC, Intel Xeon).", "r²SCAN+rVV10 relaxation in VASP, 6 runs (98 to 103 atoms): 263 to 471 s each on 16 vCPUs (AMD EPYC, Intel Xeon).", "r²SCAN response to a field in VASP, 4 runs (100 to 103 atoms): 785 to 1,707 s each on 16 vCPUs (AMD EPYC, Intel Xeon).", "r²SCAN+rVV10 force constants in VASP, 4 runs (100 to 103 atoms): 533 to 1,133 s each on 16 vCPUs (AMD EPYC, Intel Xeon).", "r²SCAN+rVV10 elastic constants in VASP, 6 runs (98 to 103 atoms): 902 to 1,837 s each on 16 vCPUs (AMD EPYC, Intel Xeon).", "HSE06 levels in VASP, 4 runs (100 to 103 atoms): 156 to 307 s each on 16 vCPUs (AMD EPYC, Intel Xeon).", "r²SCAN optical spectrum in VASP, 4 runs (100 to 103 atoms): 487 to 559 s each on 16 vCPUs (AMD EPYC, Intel Xeon)."]}